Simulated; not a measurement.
{"formula": "Tb2AuAl6Si4", "space_group": "R-3m", "property": "optical response and colour of a metal", "method": {"name": "r²SCAN", "program": "our DFT code", "known_error": "In our tests on 21 metals, its reflectance near 633 nm missed the measured one by 4 percentage points in the median, but by 19 to 28 in copper, TiN and AuAl₂, and in an earlier test by 38 in VN."}, "notes": ["The spectrum is that of independent particles, without local fields or spin–orbit coupling. The free electrons' damping isn't calculated, but taken as 0.1 eV. The transitions between bands are smeared by 0.1 eV, and their lifetimes, which would smooth peaks and dips, are left out.", "A reflectance is a flat surface's at normal incidence, and the colour is that of its mirror reflection in daylight. They and ε are means over polarisations. The film is free-standing and has that mean ε, and the sunlight is AM1.5G. The sphere is far smaller than the wavelength, and a value for a range is a mean over photon energy. The dip is the lowest clear local minimum from 390 to 750 nm, and its place is only rough.", "The 4f electrons of Tb are held in the core, so every transition from or to them is missing.", "The lowest plasmon is taken as the first energy at which ε₁ rises through zero with an ε₂ under 2, or under 5 if that zero is sharp. The strongest peak of energy loss can lie far higher. Over 8 eV ε₁ often grazes zero, so the plasmon can be many eV wide, and another zero could have counted. Its energy hasn't been tested against measurement.", "The remaining notes are on the crystal's structure and ground state.", "Tb is calculated as trivalent, with its 4f electrons held in the core, so their moment and levels are left out. Its PAW file is pslibrary's, regenerated with an added f projector that was set by agreement with VASP.", "The ground state's values with spin–orbit coupling are our DFT code's without it, plus the changes that VASP finds in r²SCAN, since our DFT code can't add it with our PAW files that hold 4f electrons in the core."], "values": {"unscreened_plasma_energy_of_free_electrons_eV": 4.14, "least_unscreened_plasma_energy_over_polarisations_eV": 1.45, "polarisation_of_plasmon_and_onset": "across c", "lowest_plasmon_eV": 15.65, "interband_onset_eV": null, "reflectance_percent": {"450 nm": 48, "550 nm": 48, "633 nm": 51, "650 nm": 51}, "permittivity_at_633_nm": {"ε1": 7.0, "ε2": 21}, "dip_in_reflectance": {"wavelength_nm": 480, "reflectance_percent": 47}, "interband_ε2": {"0.5 eV": 18, "0.75 eV": 20, "1 eV": 15, "1.25 eV": 13, "1.5 eV": 17, "2 eV": 21, "3 eV": 16, "5 eV": 11}, "colour_CIELAB": {"L*": 75, "a*": 2, "b*": 2, "C*": 3}, "sunlight_absorbed_by_an_opaque_piece_percent": 48, "daylight_through_a_10_nm_film_percent": 24, "width_of_hyperbolic_range_eV": 0.42, "absorption_of_a_small_sphere_in_water_um2_per_um3": {"400 to 700 nm": 12, "700 to 1350 nm": 6.2}, "mean_interband_ε2_from_800_to_2500_nm": 17}, "structure": {"cell": {"a": 4.183, "c": 50.563}, "sites": [["Tb", "6c", 0, 0, 0.4343], ["Au", "3a", 0, 0, 0], ["Al", "6c", 0, 0, 0.0514], ["Al", "6c", 0, 0, 0.1852], ["Al", "6c", 0, 0, 0.3171], ["Si", "6c", 0, 0, 0.1354], ["Si", "6c", 0, 0, 0.2664]], "relaxed_in": "r²SCAN", "starting_structure": "a measured one from the Crystallography Open Database"}, "ground_state": {"method": "r²SCAN", "program": "our DFT code", "energy_above_hull_meV_per_atom": 0, "magnetic_order_without_4f_moments": "none"}, "notes_on_the_results": {"notes": ["The free electrons' plasma energy is 4.14 eV (5.0 across c and 1.4 along c). The plasmon is given for light polarised across c, where the crystal conducts best. That polarisation's ε₁ first rises through zero at 1.21 eV, but with an ε₂ of 11 that is too damped to count as a plasmon. The lowest zero that is sharp, or has little loss, is the plasmon at 15.65 eV.", "Up to 8 eV, the mean ε₂ of the transitions between bands has local peaks of 22 at 1.9 eV and 20 at 4.0 eV. For light polarised across c, the ε₂ of the transitions between bands is already over 1 at 0.3 eV, the lowest energy that is looked at, so no onset is given. A clear window, in which it stays under 1 just above the plasmon, is looked for only where the plasmon lies under 5 eV.", "Between 0.5 and 5 eV, a small sphere of it in water absorbs with its most prominent peak at 1.17 eV, where its cross-section for each volume is 8.6 μm² per μm³ and ε is −2.2 + 11i for the polarisation that absorbs most. By 5 eV that cross-section has risen further, to 42. The sphere's plasmon needs ε₁ near −3.5 and a small ε₂.", "From 0.43 eV to 0.85 eV the crystal is hyperbolic: ε₁ is negative for one polarisation and positive for another, and in both larger in size than ε₂. The loss matters least at 0.63 eV, where ε is −39 + 31i across c and 23 + 18i along c. Its lower end is set by the positive ε₁, and just beyond it ε is 17 + 18i along c. Its upper end is set by the negative ε₁, and just beyond it ε is −20 + 20i across c."]}, "run_times": {"this_property": ["Our DFT code, r²SCAN single point with independent-particle optics (13 atoms, 256 k-points, 84 empty bands): 12 min on 4 vCPUs (AMD EPYC)."]}}